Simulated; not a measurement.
{"material": "amorphous ZrTiO₄", "nominal_atomic_percent": {"O": 66.67, "Ti": 16.67, "Zr": 16.67}, "how_its_cells_were_made": "The learned potential PET-MAD-S 1.6 cooled 6 melts of about 102 atoms (starting temperature 3600 to 3900 K) at 79 to 85 K/ps, with its pressure corrected to DFT's, to 45% of their starting temperature, and then to 300 K in a few ps. VASP, in r²SCAN+rVV10 without spin, then relaxed each glass's atoms and volume at 0 K. Springs kept the hot anions from pairing. So fast a quench leaves more disorder than a real glass has, and the composition may really crystallise or unmix.", "cell": "Number 2 of 6. One cell's values scatter about the glass's.", "atoms_in_the_cell": {"O": 68, "Ti": 17, "Zr": 17}, "structure": {"method": "A learned potential's quench, last relaxed in r²SCAN+rVV10 by our DFT code.", "cubic_cell_side_angstrom": 10.525, "positions_angstrom": {"O": [[7.86, 9.04, 8.56], [0.64, 3.39, 1.35], [0.55, 3.5, 9.2], [7.23, 10.19, 1.3], [0.9, 8.75, 4.9], [1.53, 9.33, 7.42], [3.95, 3.96, 1.31], [10.51, 5.79, 0.03], [4.37, 4.6, 4.3], [7.83, 9.77, 3.6], [6.19, 9.65, 6.22], [4.9, 1.65, 6.81], [2.69, 9.92, 10.33], [5.27, 0.37, 3.55], [1.78, 1.65, 7.38], [3.53, 1.79, 9.5], [0.45, 6.76, 6.75], [2.89, 7.04, 4.73], [5.72, 5.87, 2.46], [5.92, 6.43, 5.27], [2.09, 3.9, 6.47], [9.33, 4.71, 2.27], [8.49, 7.04, 5.9], [5.61, 1.97, 1.29], [7.91, 4.67, 4.54], [3.39, 1.72, 4.66], [9.45, 4.57, 6.91], [8.8, 2.2, 9.09], [3.5, 7.32, 10.16], [10.42, 3.8, 4.68], [8.51, 4.78, 9.49], [3.68, 7.43, 2.45], [2.57, 9.76, 3.09], [9.06, 9.52, 6.0], [0.93, 8.25, 9.48], [8.69, 1.59, 4.12], [0.24, 6.14, 3.98], [6.18, 3.12, 9.28], [0.41, 0.42, 2.18], [5.48, 8.27, 3.85], [4.9, 9.27, 1.18], [9.29, 7.03, 8.59], [3.58, 9.66, 5.57], [3.04, 1.57, 1.67], [1.71, 5.78, 1.99], [7.33, 2.92, 6.48], [7.21, 4.18, 1.23], [4.32, 9.77, 8.59], [8.51, 1.81, 1.13], [6.91, 5.23, 7.62], [10.04, 2.08, 6.54], [7.89, 7.14, 3.14], [1.93, 3.18, 3.53], [6.32, 0.34, 9.35], [1.31, 8.23, 1.31], [9.92, 8.64, 2.9], [5.55, 5.63, 10.09], [3.44, 4.11, 9.31], [5.75, 7.57, 8.38], [3.3, 7.51, 7.44], [10.04, 10.48, 8.84], [0.91, 0.93, 4.67], [1.93, 5.92, 8.98], [4.53, 4.54, 7.05], [7.17, 7.5, 0.58], [9.28, 9.28, 0.44], [6.14, 2.79, 3.86], [1.0, 1.38, 10.18]], "Ti": [[0.67, 4.51, 2.92], [8.27, 8.69, 1.9], [6.08, 9.38, 8.03], [2.71, 8.75, 8.83], [7.64, 5.36, 2.84], [5.65, 3.77, 0.38], [8.9, 2.9, 5.41], [9.82, 5.87, 5.61], [1.31, 2.68, 5.48], [4.66, 0.53, 5.42], [0.25, 1.75, 8.44], [4.34, 9.34, 2.91], [7.61, 3.62, 8.24], [1.84, 0.98, 3.05], [1.48, 6.72, 0.2], [4.54, 6.44, 3.96], [2.36, 8.36, 6.0]], "Zr": [[0.71, 9.95, 0.28], [4.26, 2.85, 3.07], [4.03, 5.92, 8.54], [8.19, 0.34, 10.05], [9.95, 8.69, 7.66], [9.3, 3.59, 0.49], [5.12, 7.15, 0.95], [7.42, 6.7, 9.15], [9.89, 10.15, 4.29], [3.5, 2.82, 7.67], [6.02, 4.42, 5.67], [2.3, 3.0, 0.17], [7.16, 1.23, 2.71], [7.22, 8.28, 5.0], [4.53, 0.41, 10.43], [1.43, 7.64, 3.2], [0.06, 5.41, 8.46]]}}, "density": {"method": "The volume that VASP's r²SCAN+rVV10 gave after the learned potential's quench.", "known_error": "It was 4% from the measured density (root mean square) in 45 oxide glasses and dense films.", "g_per_cm3": 4.92}, "thermal_conductivity": {"method": "Calculated by the harmonic theory of Allen and Feldman, in r²SCAN+rVV10 without spin, by our plane-wave PAW DFT code. That relaxed the cell's atoms again at its volume, to 0.003 eV/Å, and found its force constants by perturbation theory, at 500 eV and Γ. They were interpolated to 4×4×4 wavevectors, with the long-ranged forces of the Born charges. A mode's diffusivity sums its couplings to the others by the heat flux, and we gave that sum's delta function a Gaussian's standard deviation of 1.2 meV, which is four spacings of the lower half of the modes. The modes have Bose–Einstein statistics, and the structure is frozen at every temperature. Anharmonicity, the long free paths of sound waves, any electrons' heat and a film's interfaces are left out.", "known_error": "It usually reads low, and it failed its check on films. For about 55 bulk oxide glasses at room temperature, it gave a median 0.8 of the measured value, and 0.65 to 1.1 for eight in ten. About a quarter of those were measured as diffusivities, which we multiplied by our own heat capacities. For 19 oxide and nitride films the median was 0.8 too, but that range was 0.5 to 1.6, and it predicted the changes between one laboratory's films no better than assuming none. In–Zn and In–Ga–Zn oxides read 0.45 to 0.75, and no oxide of Hf or Zr could be checked. Other temperatures are nearly unchecked, and the cold values can be much lower still, as Si₃N₄'s was at 100 K.", "at_300_k_w_per_m_k": 1.15, "along_x_y_and_z_at_300_k_w_per_m_k": [1.16, 1.11, 1.18], "by_temperature_w_per_m_k": {"100 K": 0.521, "150 K": 0.76, "200 K": 0.936, "250 K": 1.06, "300 K": 1.15, "400 K": 1.26, "500 K": 1.32, "600 K": 1.35}}, "dielectric_response": {"method": "Perturbation theory in r²SCAN+rVV10 by our DFT code, on a shifted 2×2×2 mesh, with the ions' part from the harmonic modes at Γ. One soft mode can dominate that part in a cell.", "known_error": "These weren't themselves checked against measurements. In 356 oxide cells both constants were a median 2% above those of a method in VASP, whose static constant erred by about 25% against measured oxides. That one was 1.6 to 1.8 times too high for five of nine films with much La or Zr, and only 0.4 to 0.6 of the four highest measured constants, those of Nb₂O₅, SrTa₂O₆, LaLuO₃ and a bismuth borate.", "electronic_dielectric_constant": 5.3, "static_dielectric_constant": 29.9, "mean_born_charges_e": {"O": -2.61, "Ti": 5.02, "Zr": 5.42}}, "run_times": ["r²SCAN+rVV10 relaxation, perturbation theory with a field and Allen–Feldman sums in our DFT code (102 atoms): 508 s on 16 vCPUs (AMD EPYC)."]}